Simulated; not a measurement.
{"series": "Scattering at Mo(211), with half of a further layer on random sites", "what_changes": "what then covers it", "about": "These values are gathered from the members' own records, and the series may have further members that aren't given here. A pair of members is compared in the methods that have both. The methods disagree on it if two put it in opposite orders, each by more than any stated margin, and it's otherwise too close to tell if one is within that margin. Signs are counted likewise. A percentage is null where the mean size is within the margin. Agreement between methods doesn't show that they're right.", "quantities": [{"quantity": "drift_lost", "methods_and_checks": ["Plane-wave PAW DFT in the DFT code gave the probabilities with which the face reflects each Bloch state at the Fermi level of a half-infinite crystal into each other one. Boltzmann's equation then gave what that costs a current along the face, with the crystal's own band velocities and one mean free path for all states. Nothing is fitted. Structures were relaxed in r²SCAN (with rVV10 under a sheet), in cells about 1 nm wide, but for steps and ordered layers. A learned potential first relaxed any defects and roughness, and annealed or melted any cover that was laid at random, which may have ordered. All methods share those structures. Faces and their endings were chosen by their geometry, and not by their energies. drift_lost is 0 for a face that keeps every electron's velocity along it, and 1 for a diffuse one, and it passes 1 where electrons are turned back. One minus it is the specularity that gives a thick film the same resistivity under Fuchs' boundary condition on this crystal's own Fermi surface. That isn't the one that the free-electron formula would fit, nor the share that keeps its wavevector. The added resistivity times the thickness is for one such face on a film that is much thicker than the mean free path, and doesn't depend on that path. Both are means over the current's directions in the face, unless one is named. A point defect's cross-section is the rise in drift_lost over the flat bare face's, times the area for each defect. The atoms are frozen. Left out are roughness on scales beyond the cell, any conduction by surface states or by a covering layer itself, collisions while an electron lingers at the face, and a thin film's own quantised bands. This method missed its lab check. The main method differed from 14 measured rises in resistivity of thin single-crystal films, of 6 elemental metals, by a factor of 1.8 on average (all too low), with a guessed roughness or cover and the other face diffuse. In the one magnet it was over fourfold too low. It differed from 12 measured effects of covering or roughening a face by a factor of 2.0 on average, and on differences between one metal's covers did hardly better than predicting none. Nearly all of those measurements are from one laboratory. No compound has a firm check. Earlier calculations of scattering at faces missed too. For adsorbates in eight small cells, a cutoff of 570 eV, a thicker slab and a denser self-consistent mesh each moved drift_lost by at most 1.5%, four times the summed k-points by at most 3% (but one bare face's by 7%), and a deeper and finer relaxation by at most 6%. Cells 1.5 times as wide moved it by at most 3% for four rough faces and by +13% for an oxidised one, and raised four lone adsorbates' cross-sections by 0 to 23%. A smearing of 0.2 eV can itself change a face's reflections. Quantum wave packets, in tight-binding models fitted to DFT, were run on wide unrelaxed films 4 to 10 nm thick, with a lifetime of 15 fs. Their rise over the bulk's resistivity was the following multiple of this model's for the same finite film: 1.07 to 1.4 for rough Cu(111) and Cu(100), 1.4 to 1.6 for rough Rh(111), 1.6 to 2.4 for rough Mo(100), 0.8 to 0.9 for flat Cu(111), 1.2 to 1.3 for flat Rh(111), and 1.6 to 1.9 for flat Mo(100). On flat Cu(100) they gave a rise of 2 to 4%, where this model gives under 0.5%."], "members": [{"member": "nothing", "note": "A whole layer of the conductor is 1.29 Å thick.", "r²SCAN": 0.771, "PBEsol": 0.782, "LAK": 0.775}, {"member": "a thin quenched layer of MoO3"}, {"member": "about 4 Cl atoms on each nm², laid at random and annealed", "note": "A whole layer of the conductor is 1.29 Å thick.", "r²SCAN": 0.794, "PBEsol": 0.809, "LAK": 0.796}]}]}